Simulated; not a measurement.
{"formula": "Ca2OTe", "space_group": "P4/nmm", "property": "Seebeck coefficient against doping and temperature", "of": {"carriers": "holes"}, "method": {"name": "Boltzmann equation at a constant relaxation time, on r²SCAN's bands with spin–orbit coupling", "program": "The DFT code and BoltzTraP2 26.3.1", "known_error": "In our only tests with gaps over 1 eV in r²SCAN, on three oxides and TiCoSb, whose gaps reach 2.2 eV, it fell short of all 14 measured coefficients, typically by a third. Our checks add no k-points between the lines that a note describes, so a value can occasionally be off by several times what they show, above all where many bands cross near an edge, as in a supercell."}, "notes": ["Each mass is that of one parabolic band with as many holes and the same conductivity or Seebeck coefficient.", "The values without an axis are for grains of all orientations side by side.", "While one sign of carrier conducts, the coefficient depends on how the relaxation time changes with energy, and not on its length. The second set of values has scattering in proportion to the density of states, which in doped crystals missed measurements by more, nearly always falling short, and sometimes had the wrong sign.", "The highest power factor is sought among the dopings of 10¹⁷ to 10²¹ per cm³ that give the coefficient the carriers' own sign, and leave the Fermi level within 0.5 eV of the gap.", "Doping only moves the Fermi level in the static crystal's bands, which is crude at 10²¹ per cm³. Phonon drag and polarons are left out, and whether the crystal can be so doped or so heated isn't calculated.", "The remaining notes are on the crystal's structure and ground state.", "The gap in r²SCAN is typically 20 to 30% too narrow, by our tests.", "With spin–orbit coupling a gap in r²SCAN is usually too narrow, so it needn't be nearer the real one than the gap without."], "structure": {"origin_choice": 2, "cell": {"a": 4.505, "c": 9.035}, "sites": [["Ca", "2a", 0.75, 0.25, 0], ["Ca", "2c", 0.25, 0.25, 0.3246], ["O", "2c", 0.25, 0.25, 0.0776], ["Te", "2c", 0.25, 0.25, 0.6859]], "relaxed_in": "r²SCAN", "starting_structure": "a guess, made by putting other elements into another crystal's structure, and relaxing or resizing it with learned potentials"}, "values": {"net_doping_per_cm3": [1e+18, 1e+19, 1e+20, 1e+21], "seebeck_coefficient_microvolt_per_K": {"300 K": [547, 351, 165, 38], "600 K": [630, 432, 238, 76], "900 K": [679, 481, 285, 111]}, "seebeck_coefficient_with_scattering_by_density_of_states_microvolt_per_K": {"300 K": [483, 290, 126, 16], "600 K": [582, 384, 195, 39], "900 K": [630, 432, 238, 63]}, "seebeck_coefficient_by_axis_microvolt_per_K": {"a": {"300 K": [568, 370, 173, 37], "600 K": [635, 437, 240, 76], "900 K": [682, 483, 287, 114]}, "c": {"300 K": [518, 323, 151, 40], "600 K": [620, 423, 233, 77], "900 K": [674, 476, 281, 106]}}, "conductivity_over_relaxation_time_1e18_per_ohm_m_s": {"300 K": [0.037, 0.36, 3.5, 25], "600 K": [0.032, 0.32, 3.1, 24], "900 K": [0.028, 0.28, 2.7, 22]}, "conductivity_over_relaxation_time_by_axis_1e18_per_ohm_m_s": {"a": {"300 K": [0.032, 0.33, 3.4, 25], "600 K": [0.031, 0.31, 3.0, 24], "900 K": [0.028, 0.27, 2.7, 22]}, "c": {"300 K": [0.045, 0.44, 3.7, 26], "600 K": [0.034, 0.34, 3.2, 25], "900 K": [0.029, 0.29, 2.8, 23]}}, "fermi_level_below_the_valence_band_top_eV": {"300 K": [-0.09, -0.03, 0.04, 0.22], "600 K": [-0.25, -0.13, 0.0, 0.21], "900 K": [-0.43, -0.25, -0.07, 0.19]}, "conductivity_mass_in_electron_masses": {"300 K": [0.77, 0.77, 0.81, 1.1], "600 K": [0.88, 0.89, 0.91, 1.2], "900 K": [1.0, 1.0, 1.0, 1.3]}, "seebeck_mass_in_electron_masses": {"300 K": [1.5, 1.5, 1.5, 1.3], "600 K": [1.4, 1.4, 1.4, 1.3], "900 K": [1.4, 1.4, 1.4, 1.4]}, "highest_power_factor_over_relaxation_time_1e10_W_per_m_K2_s": {"300 K": 9.6, "600 K": 20, "900 K": 31}, "doping_at_that_power_factor_per_cm3": {"300 K": 1e+20, "600 K": 3e+20, "900 K": 4e+20}, "seebeck_coefficient_at_that_power_factor_microvolt_per_K": {"300 K": 156, "600 K": 162, "900 K": 165}, "gap_of_these_bands_eV": 2.12}, "ground_state": {"method": "r²SCAN", "program": "dft", "energy_above_hull_meV_per_atom": 26, "magnetic_order": "none"}, "notes_on_the_results": {"notes": ["The bands have a gap of 2.12 eV, against a gap of 2.29 eV without spin–orbit coupling.", "Within 0.3 eV of their top, the valence bands have maxima at Γ (one valley) and at Z (one valley, 0.02 eV lower). Valleys with a barrier of under 15 meV between them count as one. Where two bands cross, the interpolation can make the crossing look like a valley.", "The sums count the calculated bands' states within 1.2 eV of the band edges, with BoltzTraP2's limit on the Fermi function's argument (fd._FD_XMAX) set to 60. For the second set, our script finds the mean squared velocity at each energy in bins of 0.005 meV, on up to eight randomly shifted k-meshes.", "BoltzTraP2 interpolated the bands from 273 k-points that symmetry leaves distinct, and misses further points near the edges by about 1 meV. The crystal's lattice planes lie up to 9.0 Å apart, so each k-point near a band edge was put on a line of 12 across the zone, at right angles to those planes. As a check, the sums were repeated with lines of half as many, and with a Fourier series that is smoother from one line to the next, each time with other random shifts. That changes the given tables of Seebeck coefficients and conductivities by 3% or less, with a coefficient's size taken as at least 86 μV/K and at most 500."]}, "run_times": {"this_property": ["r²SCAN+SOC single point with band energies, 3 runs (8 atoms, 75 k-points): from 8 s (bands at 30 k-points) to 14 s (bands at 60 k-points) on 16 vCPUs, summing to 32 s.", "r²SCAN+SOC single point with band energies (8 atoms, 75 k-points, bands at 169 k-points): 3.4 min on 4 vCPUs (Intel Xeon).", "BoltzTraP2, band interpolation and Boltzmann transport, 3 runs (8 atoms, 7 bands): from 9 s to 12 s (both of those: 273 irreducible k-points) on 4 vCPUs (AMD EPYC), summing to 31 s.", "BoltzTraP2, band interpolation and search for valleys (8 atoms, 7 bands, 110 irreducible k-points): 3 s on 4 vCPUs (AMD EPYC).", "Together these used 24 vCPU-minutes."]}}